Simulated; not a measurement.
{"formula": "Ti6Pt7Ga16", "space_group": "Fm-3m", "property": "optical response and colour of a metal", "method": {"name": "r²SCAN", "program": "dft", "known_error": "In our tests on 21 metals, its reflectance near 633 nm missed the measured one by 4 percentage points in the median, but by 19 to 28 in copper, TiN and AuAl₂, and in an earlier test by 38 in VN."}, "notes": ["The spectrum is that of independent particles, without local fields or spin–orbit coupling. The free electrons' damping isn't calculated, but taken as 0.1 eV. The transitions between bands are smeared by 0.1 eV, and their lifetimes, which would smooth peaks and dips, are left out.", "A reflectance is a flat surface's at normal incidence, and the colour is that of its mirror reflection in daylight. They and ε are means over polarisations. The film is free-standing and has that mean ε, and the sunlight is AM1.5G. The sphere is far smaller than the wavelength, and a value for a range is a mean over photon energy.", "The lowest plasmon is taken as the first energy at which ε₁ rises through zero with an ε₂ under 2, or under 5 if that zero is sharp. The strongest peak of energy loss can lie far higher. Over 8 eV ε₁ often grazes zero, so the plasmon can be many eV wide, and another zero could have counted. Its energy hasn't been tested against measurement."], "caution": "The crystal's structure or ground state is in some doubt; see the notes after the results.", "values": {"unscreened_plasma_energy_of_free_electrons_eV": 2.1, "lowest_plasmon_eV": 17.11, "interband_onset_eV": null, "reflectance_percent": {"450 nm": 50, "550 nm": 55, "633 nm": 58, "650 nm": 58}, "permittivity_at_633_nm": {"ε1": 4.9, "ε2": 30}, "interband_ε2": {"0.5 eV": 57, "0.75 eV": 49, "1 eV": 32, "1.25 eV": 24, "1.5 eV": 24, "2 eV": 30, "3 eV": 17, "5 eV": 11}, "colour_CIELAB": {"L*": 80, "a*": 0, "b*": 4, "C*": 4}, "sunlight_absorbed_by_an_opaque_piece_percent": 44, "daylight_through_a_10_nm_film_percent": 18, "absorption_of_a_small_sphere_in_water_um2_per_um3": {"400 to 700 nm": 12, "700 to 1350 nm": 4.3}, "mean_interband_ε2_from_800_to_2500_nm": 36}, "structure": {"cell": {"a": 12.237}, "sites": [["Ti", "24e", 0.3245, 0, 0], ["Pt", "4a", 0, 0, 0], ["Pt", "24d", 0, 0.25, 0.25], ["Ga", "32f", 0.1217, 0.1217, 0.1217], ["Ga", "32f", 0.3462, 0.3462, 0.3462]], "relaxed_in": "r²SCAN", "starting_structure": "a calculated one from the Materials Project"}, "ground_state": {"method": "r²SCAN", "program": "dft", "energy_above_hull_meV_per_atom": 94, "magnetic_order": "none"}, "notes_on_the_results": {"notes": ["The mean ε₁ first rises through zero at 0.38 eV, but with an ε₂ of 70 that is too damped to count as a plasmon. The lowest zero that is sharp, or has little loss, is the plasmon at 17.11 eV.", "Up to 8 eV, the mean ε₂ of the transitions between bands has local peaks of 31 at 1.9 eV and 9.2 at 6.3 eV. It is already over 1 at 0.3 eV, the lowest energy that is looked at, so no onset is given. A clear window, in which it stays under 1 just above the plasmon, is looked for only where the plasmon lies under 5 eV.", "The absorption of a small sphere of it in water has no strong, clear peak between 0.5 and 5 eV, but rises to 48 μm² per μm³ by 5 eV. The sphere's plasmon needs ε₁ near −3.5 and a small ε₂.", "The remaining notes are on the crystal's structure and ground state.", "Started from a learned potential's guess instead, DFT relaxes the crystal into another form, with space group Fm-3m and 15.75 Å³ per atom, which is 5 meV per atom lower, and which the energy above the hull doesn't count."]}, "run_times": {"this_property": ["r²SCAN single point with independent-particle optics (29 atoms, 5×5×5 k-mesh, 406 bands, k·p interpolation between the k-points): 3.3 min on 4 vCPUs (AMD EPYC)."]}}